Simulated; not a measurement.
{"formula": "BaO", "space_group": "Fm-3m", "property": "a first look at the mean thermal expansion and, from orthorhombic up, each axis's", "method": {"name": "quasi-harmonic phonons in a learned potential, starting from the crystal as relaxed in r²SCAN", "program": "the learned potential PET-OMat", "settings": {"potential": "PET-OMat"}, "run_in": "PET-OMat", "by_quantity": ["bulk modulus: PET-OMat, Reuss's bound at 300 K, on a structure that the potential relaxed and DFT didn't", "Grüneisen parameter, linear thermal expansion: PET-OMat, quasi-harmonic to first order, on a structure that the potential relaxed and DFT didn't, at 300 K", "heat capacity: PET-OMat, quasi-harmonic to first order, at constant pressure, on a structure that the potential relaxed and DFT didn't, at 300 K"], "in_general": "The potential, not DFT, relaxes the crystal, whose phonons are calculated with it pulled and pushed. Grüneisen's relation gives the expansion, at the volume of 0 K. A potential's phonons can change erratically with strain. Which axis expands most is often wrong. The potential gives the forces and stresses. Our own scripts relax the crystal and take its compliance and force constants by finite differences, phonopy interpolates those, and the scripts sum over the modes.", "caveats": ["This first-order formula was chosen here over the full quasi-harmonic one because it matched measured expansions better, and this crystal may have been among those compared."]}, "notes": ["Thermal expansion, quasi-harmonic to first order, in the learned potential PET-OMat, which learned PBE. The potential itself relaxed the crystal, to 22.07 Å³ per atom, and every value here is for that structure, which DFT didn't relax. The phonons are on a dense mesh, with the crystal pulled and pushed a little. It leaves out electrons, spins, defects, melting and other changes of phase, and any anharmonicity beyond the modes' shift with strain."], "structure": {"cell": {"a": 5.544}, "sites": [["Ba", "4a", 0, 0, 0], ["O", "4b", 0.5, 0.5, 0.5]], "relaxed_in": "r²SCAN", "starting_structure": "a measured one from the Crystallography Open Database"}, "values": {"mean_linear_thermal_expansion_at_300_K_by_a_learned_potential_in_10⁻⁶/K": 18.7, "mean_linear_thermal_expansion_from_300_to_1000_K_by_a_learned_potential_in_10⁻⁶/K": null, "mean_Grüneisen_parameter_at_300_K_by_a_learned_potential": 2.1, "thermal_pressure_coefficient_at_300_K_by_a_learned_potential_in_MPa/K": 3.69, "Reuss_bulk_modulus_at_300_K_by_a_learned_potential_in_GPa": "60.0 (and 68.8 at 0 K without vibrations)", "heat_capacity_at_constant_pressure_at_300_K_by_a_learned_potential_in_J/(K·mol_of_atoms)": 24.4, "thermal_expansion_along_a_at_300_K_by_a_learned_potential_in_10⁻⁶/K": 18.7, "thermal_expansion_along_b_at_300_K_by_a_learned_potential_in_10⁻⁶/K": 18.7, "thermal_expansion_along_c_at_300_K_by_a_learned_potential_in_10⁻⁶/K": 18.7}, "notes_on_the_results": {"notes": ["At 300 K the mean linear coefficient is 18.7 × 10⁻⁶/K. The mean coefficient is 14.0 at 100 K, 17.7 at 200 K, 19.0 at 400 K, 19.2 at 500 K and 19.4 at 700 K. By 1000 K its mean length has changed by over 1.7%, beyond which this first-order theory isn't trusted. At face value, and if the crystal stays solid, it gives an average of 19.3 from 300 to 1000 K, which isn't counted as a result. The modes and the stiffness are kept as at 0 K, so a real crystal's coefficient usually rises further when hot.", "At 300 K the coefficient is the mean Grüneisen parameter, 2.10, times the heat capacity, 1.76 J/(K cm³), over three times the bulk modulus, 66.0 GPa by Reuss's bound, all at the volume that zero-point motion gives at 0 K. The first two multiply to the thermal pressure coefficient, by which the pressure rises at fixed volume: 3.69 MPa/K.", "The lower half of the modes, at 86 cm⁻¹ on average and with 92% of their kinetic energy on Ba, have a Grüneisen parameter of 2.23, and add 10.3 × 10⁻⁶/K to the mean coefficient. For the upper half (220 cm⁻¹, 92% on O) those are 1.95 and 8.3.", "Zero-point motion changes the static crystal's volume by +0.58%, and warming to 300 K by a further +1.26%. That takes the bulk modulus from the static crystal's 68.8 GPa to 60.0. The heat capacity at 300 K is 23.6 J/(K·mol of atoms) at constant volume, and 24.4 at constant pressure."]}, "run_times": {"this_calculation": ["The learned potential PET-OMat, relaxation (2 atoms): 8 s on 4 vCPUs (AMD EPYC).", "The learned potential PET-OMat, relaxation, and quasi-harmonic phonons in supercells (2-atom unit cell): 30 s on 4 vCPUs (AMD EPYC).", "Together these used 2.5 vCPU-minutes."]}}